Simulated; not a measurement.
{"formula": "KLi3Pa2Se6", "space_group": "C2/m", "property": "Bader charges", "method": {"name": "r²SCAN+rVV10, with Bader's analysis of the density", "program": "our DFT code", "known_error": "In our tests on over 100 crystals, our DFT code's and VASP's mean charges of an element differed by 0.01 e in the median, and by about 0.3 e at most, in perchlorates, where our DFT code's match a calculation with all the electrons."}, "notes": ["Sites are numbered by element in the order of the structure's list, and are given only where an element's atoms differ by 0.05 e or more.", "A Bader charge is not an oxidation state: in a salt it's usually smaller, and in an alloy it also counts how the atoms share the space.", "Our own script averages the atoms' charges, and gives any maximum of the density on a bond between two like atoms of a non-metal or metalloid to those atoms.", "The values leave out spin–orbit coupling.", "The remaining notes are on the crystal's structure and ground state.", "Few compounds of Pa have been made, so a missing competing phase is likelier than usual.", "A partly filled 5f shell has several states in r²SCAN, and a calculation can end in one that is up to 0.1 eV per atom above the lowest, with another gap and another ranking of the magnetic orders.", "r²SCAN puts the filled 5f levels of protactinium too high and the empty ones too low, so the real gap may be much wider than r²SCAN's.", "With spin–orbit coupling a gap in r²SCAN+rVV10 is usually too narrow, so it needn't be nearer the real one than the gap without.", "r²SCAN+rVV10 can choose the wrong magnetic order, or give one to a crystal that really has none."], "caution": "The crystal's structure or ground state is in some doubt; see the notes after the results.", "structure": {"cell": {"a": 17.072, "b": 4.21, "c": 8.738, "beta": 99.54}, "sites": [["K", "2a", 0, 0, 0], ["Li", "2c", 0, 0, 0.5], ["Li", "4i", 0.344, 0, 0.2229], ["Pa", "4i", 0.3384, 0, 0.6716], ["Se", "4i", 0.1651, 0, 0.5672], ["Se", "4i", 0.1874, 0, 0.1243], ["Se", "4i", 0.5, 0, 0.7213]], "relaxed_in": "r²SCAN+rVV10", "starting_structure": "a calculated one from the Alexandria database"}, "values": {"mean_charges_e": {"K": 0.78, "Li": 0.91, "Pa": 2.08, "Se": -1.28}, "charges_of_unlike_sites_e": {"Se1": -1.29, "Se2": -1.22, "Se3": -1.32}, "mean_basin_volumes_Å3": {"K": 20.0, "Li": 4.3, "Pa": 21.6, "Se": 38.9}}, "ground_state": {"method": "r²SCAN+rVV10", "program": "our DFT code", "energy_above_hull_meV_per_atom": 71, "magnetic_order": "antiferromagnetic"}, "notes_on_the_results": {"notes": ["The remaining notes are on the crystal's structure and ground state.", "The crystal's relaxation moved far from the starting structure.", "The ground state's moments on protactinium are the spins alone, without the orbital moments that spin–orbit coupling brings. The real moments on protactinium, and their order, may be quite different, or they may vanish.", "The ground state's band edges weren't searched for again with spin–orbit coupling, so its gap with that may be too wide."]}, "run_times": {"this_property": ["Our DFT code, r²SCAN+rVV10 single point with Bader charges (24 atoms, 72 k-points, spin-polarised): 2.5 min on 16 vCPUs (Intel Xeon)."]}}